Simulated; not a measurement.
{"material": "amorphous As₂₄Te₇₆", "family": "selector and phase-change alloys", "design": {"base": "Te", "second": "As", "second_percent": 24, "third": null, "third_percent": 0, "fourth": null, "fourth_percent": 0}, "nominal_atomic_percent": {"As": 24.0, "Te": 76.0}, "method": "A learned potential (a NEP) made 4 melts of about 100 atoms at 1400 K. The DFT code then cooled them on r²SCAN+rVV10's own forces, from 1200 to 300 K at 14 K/ps under 0.3 GPa, at Γ, with large-core PAW datasets, a cutoff of 300 eV, a smearing of 0.15 eV, steps of 12 fs and a loose convergence of the electrons. It then relaxed the atoms and the volume at 0 K, with its usual datasets. The load was chosen to bring six trial glasses near their measured densities when a learned potential cooled them. So fast a quench leaves more disorder than a real glass has, and the composition may really crystallise or unmix. The DFT code calculated the cells in r²SCAN+rVV10 at Γ, without spin. A cell counts as relaxed if no force is over 0.15 eV/Å. A learned potential proposes how the ions follow a strain or a field, and directions in which it slides are pinned. That can leave one cell's modulus a fifth too high. The moduli are Voigt's averages, an upper bound. Neighbours are counted within 0.4 Å of the sum of their covalent radii but not across four-membered rings, and their means are over the atoms. The mean bond length averages each kind of bond's median. The formation energy is from the elements' crystals, in the same build and at the same cutoff but on their own k-meshes, with no correction. The electrons' responses are plain r²SCAN's. ε∞ and the Born charges are by perturbation theory, on a shifted 2×2×2 mesh. The spectrum is the DFT code's, of independent electrons on a 2×2×2 mesh, with the empty bands raised by HSE06's shift. Tauc's line is fitted where α is 100,000 to 400,000 per cm. The index is at 1550 nm, from that spectrum alone. The index leaves out the defects' absorption, below the Tauc gap or under 0.25 eV in r²SCAN. From that cut up to the foot of the range of Tauc's fit, or to 0.2 eV above the cut if that is higher, ε₂ is capped by a curve of Tauc's form, (1 − cut/E)², which is scaled to meet the spectrum there, so that ε₂ falls to zero with no step. That shape is a choice. The index's standard error holds the cut and the cap still. A nearly gapless cell's index can be a fifth from the others'. In plain r²SCAN the mean gap of the cells is 0.69 eV at Γ, but 0.55 eV on the spectrum's mesh, so a gap at Γ can overstate a cell's band gap.", "check_against_measurements": "None of these values has been checked against measurements.", "density_g_per_cm3": {"mean": 5.385, "standard_error": 0.042, "cells": 4}, "youngs_modulus_gpa": null, "refractive_index": {"mean": 4.102, "standard_error": 0.113, "cells": 4}, "static_dielectric_constant": {"mean": 24.158, "standard_error": 2.691, "cells": 4}, "tauc_gap_ev": {"mean": 0.815, "standard_error": 0.041, "cells": 4}, "mean_coordination": {"mean": 2.325, "standard_error": 0.024, "cells": 4}, "mean_bond_length_angstrom": {"mean": 2.703, "standard_error": 0.009, "cells": 4}, "formation_energy_ev_per_atom": {"mean": 0.113, "standard_error": 0.002, "cells": 4}, "reuss_lower_bound_on_youngs_modulus_gpa": null, "neighbours": {"As": {"As": {"number": 0.708, "median_distance_angstrom": 2.49}, "Te": {"number": 2.323, "median_distance_angstrom": 2.646}}, "Te": {"As": {"number": 0.734, "median_distance_angstrom": 2.646}, "Te": {"number": 1.368, "median_distance_angstrom": 2.8}}}, "spectrum": {"note": "Near and below the gap it includes the defect states that so fast a quench leaves. There one cell's transition can dominate, and so coarse a mesh can exaggerate it.", "photon_energy_ev": [0.3, 0.8, 1.3, 1.8, 2.3, 2.8, 3.3, 3.8], "epsilon_2": [0.0, 0.439, 6.427, 13.386, 16.671, 16.942, 14.701, 12.112]}, "each_cells_hse06_gap_between_levels_at_gamma_ev": [1.045, 0.847, 1.054, 1.027], "hse06_shift_of_the_spectrum_ev": 0.343, "each_cells_refractive_index": [4.263, 4.033, 3.801, 4.292], "notes_on_the_results": {"why_null": "Values of youngs_modulus_gpa and reuss_lower_bound_on_youngs_modulus_gpa that aren't known to be sound are left out.", "remarks": ["HSE06's highest filled and lowest empty levels at Γ may be a defect's.", "HSE06's shift is how much further apart it puts the six levels on each side of the gap, on average, than r²SCAN does.", "Tauc's line is fitted to the cells' mean r²SCAN spectrum of independent electrons, raised by HSE06's shift, where α is 100,000 to 400,000 cm⁻¹.", "The cells that have a spectrum have a mean density of 5.385 g/cm³.", "The index depends on the place and the shape of its cut. With a linear ramp from 0.2 eV below the cut to 0.2 eV above it, in place of the cap, it would be 4.106."]}, "run_times": ["melt and quench on a learned NEP in LAMMPS, and an anneal on PET-MAD-S 1.6, of which only 4 hot melts are used here, 6 runs (100 atoms): 1,026 to 1,107 s each on 4 vCPUs (AMD EPYC).", "r²SCAN+rVV10 dynamics in the DFT code, for one of a quench's four stages, 16 runs (100 atoms): 150 to 212 s each on one H200.", "r²SCAN+rVV10 relaxation, 4 runs (100 atoms): 163 to 483 s each on 8 vCPUs (AMD EPYC).", "r²SCAN optical spectrum and HSE06 levels in the DFT code, 4 runs (100 atoms): 212 to 269 s each on 16 vCPUs (AMD EPYC, Intel Xeon).", "r²SCAN+rVV10 elastic constants in the DFT code, with the ions' moves proposed by the learned potential PET-MAD-S 1.6, 4 runs (100 atoms): 321 to 893 s each on 16 vCPUs (AMD EPYC, Intel Xeon).", "r²SCAN response to a field in the DFT code, 4 runs (100 atoms): 413 to 1,176 s each on 16 vCPUs (AMD EPYC, Intel Xeon).", "r²SCAN+rVV10 force constants in the DFT code, along moves proposed by the learned potential PET-MAD-S 1.6, 4 runs (100 atoms): 145 to 242 s each on 16 vCPUs (Intel Xeon)."]}